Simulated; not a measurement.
{"subject": "Diffusion of B in place of Si, with one Si vacancy, along the coincidence interface of C54 TiSi2(001) with Ti-terminated TiN(111)", "series": ["Vacancies, alone or with a guest, diffusing along the coincidence interface of C54 TiSi2(001) with Ti-terminated TiN(111), in which the moving element changes", "Diffusion of B in place of Si, with one Si vacancy, along interfaces of TiSi2 (C54), in which the liner or cap changes"], "method": "Plane-wave PAW r²SCAN, at a cutoff of 510 eV, with no spin–orbit coupling, zero-point energy, tunnelling or entropy. The periodic cell has 259 sites and one defect, 12.6 Å from its images. Its size is fixed, as are the atoms at its second interface, 13.0 Å away through the TiSi2 and 9.7 Å on the other side. The perfect crystal's cell has 96 sites, and meshes that are about as dense. A learned potential proposed the defect's forms and the hops between them, some of several atoms at once, from 4.5 Å into the TiSi2, where heights are negative, to 1.0 Å beyond the interface. The guest wasn't tried on the sites of the TiN or inside that, where it may lie lower. An optimiser of ours then relaxed on r²SCAN's forces the forms that might be lowest, and the forms and saddles of the lowest routes, aiming at 0.03 eV/Å, on 4 k-points and with a Gaussian smearing of 0.25 eV. Those runs had no spin. It passed by those of the host's hops that the potential, corrected by the case's DFT results, put about 0.3 eV or more under their route's top. For some lesser hop it found only a path that stays under the route's top, and no saddle. Hops in which atoms pass from site to site in a ring round the cell, or that take an antisite about half its width from the rest of the defect, were left out. Each relaxed hop was traced from end to end, in steps that move no atom by more than about 1 Å, so a short one may have no points but its ends and its top. No frequencies were calculated. Each energy is a single point on 19 k-points, with a search for lower electronic states, extrapolated from a smearing of 0.15 eV. There the program solves a few k-points and interpolates to the rest, and the search's trials take a coarser mesh. The other methods are such single points on r²SCAN's deciding structures, on 19 k-points, scaled to their own volume of TiSi2: PBEsol (480 eV, lengths × 0.996) and RPBE (480 eV, lengths × 1.0114). Lengths, charges and moments are r²SCAN's. A route is a chain of hops that carries B on without end, at least partly along the named direction, and its migration barrier is its highest point over that defect's lowest form. A guest and its vacancy or extra atom travel together, within about half the cell's width, so routes on which they part are left out. Of the host's atoms only Si was sent from site to site, so forms and routes with antisites weren't sought, though any that turned up count. They could raise or lower the barrier. Each migration barrier counts from the lowest state in its own cell, so where the interface binds the mover it can have a higher one than the crystal and still carry more.", "known_errors": "In random cases without a gap, a second search, twice as hard and on another potential, changed the easiest direction's value by 0.03 eV on average (2% of the mean value), and by over 0.1 eV in 4 of 32, and the other direction's by 0.02 eV on average (1% of the mean value), and by over 0.1 eV in 3 of 32. In tests, mostly of metals' grain boundaries, a new search in a cell of about twice the area changed the easiest direction's value by 0.15 eV on average (8% of the mean value), and by over 0.1 eV in 7 of 12, and the other direction's by 0.13 eV on average (6% of the mean value), and by over 0.1 eV in 3 of 11. One ordered boundary or interface at 0 K isn't a real one, which is more disordered and has many routes. ", "lab_check": "This sort missed its lab check, of activation energies along wires' interfaces. Differences between liners or caps were off by 0.39 eV, or 128% of their measured size. Real liners and caps are often amorphous, and ours are crystals.", "clean_interface": {"method": "r²SCAN", "surface_cells_of_wire_and_partner": [7, 19], "angle_between_their_shortest_lattice_vectors_deg": 4.2, "wire_strain_percent": 0, "partner_principal_strains_percent": [-3.1, -3.6], "wire_thickness_A": 13.0, "partner_thickness_A": 9.7, "wire_atoms_in_a_full_layer": 21, "wire_atoms_added_at_the_interface": 0, "wires_outer_layers": [{"atoms": 21, "spacing_from_the_partners_first_layer_A": 2.31}], "pairs_across_the_interface": {"Si-N": {"shortest_A": 3.43}, "Si-Ti": {"shortest_A": 2.47, "within_3.25_A": {"pairs_per_nm2": 26.2, "mean_A": 2.76}}, "Ti-N": {"shortest_A": 3.65}, "Ti-Ti": {"shortest_A": 2.58, "within_3.84_A": {"pairs_per_nm2": 21.8, "mean_A": 3.21}}}, "work_of_separation_J_m2": 3.96, "work_of_parting_one_layer_within_the_wire_J_m2": 2.94, "doubts": ["Some of these results are doubtful; see the notes after them."], "found_by": "learned potentials' searches over translations and the number of the wire's formula units, with the lowest forms relaxed in r²SCAN. The orientation and termination were chosen, and the interface was kept sharp.", "notes_on_the_results": {"doubts": ["It has an electronic state 0.27 eV a cell below the one in which it was relaxed."]}}, "doubts": ["Some of these results are doubtful; see the notes after them."], "in_the_perfect_crystal": [{"defect": "B in place of Si, with one Si vacancy", "searched": {"PET-MAD": {"starts": 48, "forms": 48, "paths": 1036}, "r²SCAN": {"forms": 5, "paths": 4, "further_tops_looked_at": 47}}, "forms": [{"form": "A", "B": {"neighbours_A": {"Si": [2.06, 2.06]}, "next_atom_beyond_those_A": 2.42, "Voronoi_volume_A3": 14.7, "from_the_nearest_Si_site_A": 1.52, "Bader_charge_e": -1.66}, "emptiest_Si_site_before_it_was_emptied": {"neighbours_A": {"Si": [2.52, 2.52, 2.67, 2.79, 2.79, 3.19, 3.19, 3.19, 3.19], "Ti": [2.55, 2.55, 2.74, 2.74, 2.78]}, "next_atom_beyond_those_A": 4.18, "Voronoi_volume_A3": 13.9}, "nearest_atom_to_that_site_now_A": 1.52, "B_to_that_A": 1.52, "over_the_lowest_form_eV": {"r²SCAN": 0.0}}, {"form": "B", "B": {"neighbours_A": {"Si": [2.01, 2.04, 2.14]}, "next_atom_beyond_those_A": 2.41, "Voronoi_volume_A3": 12.6, "from_the_nearest_Si_site_A": 1.32, "Bader_charge_e": -1.89}, "emptiest_Si_site_before_it_was_emptied": {"neighbours_A": {"Si": [2.52, 2.52, 2.67, 2.79, 2.79, 3.19, 3.19, 3.19, 3.19], "Ti": [2.55, 2.55, 2.74, 2.74, 2.78]}, "next_atom_beyond_those_A": 4.18, "Voronoi_volume_A3": 13.9}, "nearest_atom_to_that_site_now_A": 2.51, "B_to_that_A": 3.75, "over_the_lowest_form_eV": {"r²SCAN": 0.11}}, {"form": "C", "B": {"neighbours_A": {"Si": [1.99, 2.02]}, "next_atom_beyond_those_A": 2.35, "Voronoi_volume_A3": 14.3, "from_the_nearest_Si_site_A": 1.22, "Bader_charge_e": -1.77}, "emptiest_Si_site_before_it_was_emptied": {"neighbours_A": {"Si": [2.52, 2.52, 2.67, 2.79, 2.79, 3.19, 3.19, 3.19, 3.19], "Ti": [2.55, 2.55, 2.74, 2.74, 2.78]}, "next_atom_beyond_those_A": 4.18, "Voronoi_volume_A3": 13.9}, "nearest_atom_to_that_site_now_A": 2.15, "B_to_that_A": 2.15, "over_the_lowest_form_eV": {"r²SCAN": 0.32}}, {"form": "D", "B": {"neighbours_A": {"Si": [2.02, 2.03, 2.14]}, "next_atom_beyond_those_A": 2.4, "Voronoi_volume_A3": 12.5, "from_the_nearest_Si_site_A": 1.33, "Bader_charge_e": -1.9}, "emptiest_Si_site_before_it_was_emptied": {"neighbours_A": {"Si": [2.52, 2.52, 2.67, 2.79, 2.79, 3.19, 3.19, 3.19, 3.19], "Ti": [2.55, 2.55, 2.74, 2.74, 2.78]}, "next_atom_beyond_those_A": 4.18, "Voronoi_volume_A3": 13.9}, "nearest_atom_to_that_site_now_A": 2.51, "B_to_that_A": 3.82, "over_the_lowest_form_eV": {"r²SCAN": 0.79}}], "main_hops": [{"hop": 1, "between_forms": ["D", "C"], "atoms_that_move_A": [["B", 2.24]], "B_at_the_top": {"neighbours_A": {"Si": [2.11, 2.21, 2.59], "Ti": [2.41, 2.48, 2.49, 2.49]}, "next_atom_beyond_those_A": 3.04, "Voronoi_volume_A3": 13.0, "Bader_charge_e": -1.25}, "top_over_its_two_ends_eV": {"r²SCAN": [0.05, 0.52]}, "top_over_the_lowest_form_eV": {"r²SCAN": 0.84}}, {"hop": 2, "between_forms": ["D", "B"], "atoms_that_move_A": [["Si", 2.68]], "Si_at_the_top": {"neighbours_A": {"Si": [2.4, 2.76, 2.89], "Ti": [2.52, 2.54, 2.76, 2.8]}, "next_atom_beyond_those_A": 3.15, "Voronoi_volume_A3": 17.8, "Bader_charge_e": -0.66}, "top_over_its_two_ends_eV": {"r²SCAN": [0.18, 0.86]}, "top_over_the_lowest_form_eV": {"r²SCAN": 0.97}}], "lowest_route_in_any_direction": {"hops_in_a_repeat": 8, "repeat_A": 4.75, "highest_hop": 2, "migration_barrier_eV": {"r²SCAN": 0.97, "PBEsol": 0.97, "RPBE": 0.87}}}], "at_the_interface": [{"defect": "B in place of Si, with one Si vacancy", "searched": {"PET-MAD": {"starts": 292, "forms": 471, "paths": 595}, "r²SCAN": {"forms": 71, "paths": 29, "further_tops_looked_at": 19}}, "forms": [{"form": "A", "B": {"height_A": -4.1, "neighbours_A": {"Si": [2.02, 2.03, 2.06]}, "next_atom_beyond_those_A": 2.42, "Voronoi_volume_A3": 10.8, "from_the_nearest_Si_site_A": 1.37, "moment_muB": 0.0}, "emptiest_Si_site_before_it_was_emptied": {"height_A": -1.43, "neighbours_A": {"Si": [2.4, 2.63, 2.66, 2.87, 3.03, 3.08], "Ti": [2.43, 2.48, 2.7, 2.73, 2.75]}, "next_atom_beyond_those_A": 3.74, "Voronoi_volume_A3": 14.0}, "nearest_atom_to_that_site_now_A": 1.98, "B_to_that_A": 3.95, "host_atoms_well_off_their_sites": 5, "over_the_lowest_form_eV": {"r²SCAN": 0.0}}, {"form": "B", "B": {"height_A": -4.16, "neighbours_A": {"Si": [2.0, 2.04, 2.09]}, "next_atom_beyond_those_A": 2.31, "Voronoi_volume_A3": 10.2, "from_the_nearest_Si_site_A": 1.51, "moment_muB": -0.0}, "emptiest_Si_site_before_it_was_emptied": {"height_A": -1.43, "neighbours_A": {"Si": [2.4, 2.63, 2.66, 2.87, 3.03, 3.08], "Ti": [2.43, 2.48, 2.7, 2.73, 2.75]}, "next_atom_beyond_those_A": 3.74, "Voronoi_volume_A3": 14.0}, "nearest_atom_to_that_site_now_A": 2.01, "B_to_that_A": 6.71, "host_atoms_well_off_their_sites": 8, "over_the_lowest_form_eV": {"r²SCAN": 0.01}}, {"form": "C", "B": {"height_A": -3.0, "neighbours_A": {"Si": [2.15, 2.28, 2.3], "Ti": [2.41, 2.44, 2.45, 2.46]}, "next_atom_beyond_those_A": 3.15, "Voronoi_volume_A3": 12.3, "from_the_nearest_Si_site_A": 0.78, "moment_muB": 0.0}, "emptiest_Si_site_before_it_was_emptied": {"height_A": -1.17, "neighbours_A": {"Ti": [2.51, 2.55, 2.64, 2.86, 2.95, 2.97], "Si": [2.55, 2.65, 2.66, 2.89, 3.16]}, "next_atom_beyond_those_A": 3.3, "Voronoi_volume_A3": 14.9}, "nearest_atom_to_that_site_now_A": 1.79, "B_to_that_A": 3.66, "host_atoms_well_off_their_sites": 6, "over_the_lowest_form_eV": {"r²SCAN": 1.57}}, {"form": "D", "B": {"height_A": -4.09, "neighbours_A": {"Si": [1.98, 2.03, 2.09]}, "next_atom_beyond_those_A": 2.46, "Voronoi_volume_A3": 11.5, "from_the_nearest_Si_site_A": 1.46, "moment_muB": -0.0}, "emptiest_Si_site_before_it_was_emptied": {"height_A": -1.17, "neighbours_A": {"Ti": [2.51, 2.55, 2.64, 2.86, 2.95, 2.97], "Si": [2.55, 2.65, 2.66, 2.89, 3.16]}, "next_atom_beyond_those_A": 3.3, "Voronoi_volume_A3": 14.9}, "nearest_atom_to_that_site_now_A": 1.92, "B_to_that_A": 3.73, "host_atoms_well_off_their_sites": 1, "over_the_lowest_form_eV": {"r²SCAN": 1.57}}, {"form": "E", "B": {"height_A": -4.18, "neighbours_A": {"Si": [1.98, 2.0], "Ti": [2.19]}, "next_atom_beyond_those_A": 2.5, "Voronoi_volume_A3": 13.0, "from_the_nearest_Si_site_A": 1.57, "moment_muB": 0.0}, "antisites": ["Ti on Si, 3.2 Å from the empty site"], "atoms_between_sites": ["B", "Si", "Si"], "element_of_the_empty_site": "Si", "emptiest_Si_site_before_it_was_emptied": {"height_A": -1.17, "neighbours_A": {"Ti": [2.51, 2.55, 2.64, 2.86, 2.95, 2.97], "Si": [2.55, 2.65, 2.66, 2.89, 3.16]}, "next_atom_beyond_those_A": 3.3, "Voronoi_volume_A3": 14.9}, "nearest_atom_to_that_site_now_A": 1.83, "B_to_that_A": 3.94, "host_atoms_well_off_their_sites": 3, "over_the_lowest_form_eV": {"r²SCAN": 1.66}}, {"form": "F", "B": {"height_A": -4.34, "neighbours_A": {"Si": [2.02, 2.03, 2.05, 2.07]}, "next_atom_beyond_those_A": 2.47, "Voronoi_volume_A3": 9.7, "from_the_nearest_Si_site_A": 1.62, "moment_muB": 0.0}, "emptiest_Si_site_before_it_was_emptied": {"height_A": -1.17, "neighbours_A": {"Ti": [2.51, 2.55, 2.64, 2.86, 2.95, 2.97], "Si": [2.55, 2.65, 2.66, 2.89, 3.16]}, "next_atom_beyond_those_A": 3.3, "Voronoi_volume_A3": 14.9}, "nearest_atom_to_that_site_now_A": 1.68, "B_to_that_A": 3.56, "host_atoms_well_off_their_sites": 2, "over_the_lowest_form_eV": {"r²SCAN": 1.78}}], "main_hops": [{"hop": 1, "between_forms": ["one that isn't listed", "one that isn't listed"], "atoms_that_move_A": [["B", 2.09], ["Si", 1.52]], "B_at_the_top": {"height_A": -2.92, "neighbours_A": {"Si": [1.99, 2.04]}, "next_atom_beyond_those_A": 2.27, "Voronoi_volume_A3": 12.1, "moment_muB": -0.0}, "top_over_the_lowest_form_eV": {"r²SCAN": 2.28}}, {"hop": 2, "between_forms": ["D", "E"], "atoms_that_move_A": [["Si", 2.79], ["Ti", 1.61]], "Si_at_the_top": {"height_A": -1.91, "neighbours_A": {"B": [2.28], "Si": [2.29, 2.55, 2.58], "Ti": [2.43, 2.57]}, "next_atom_beyond_those_A": 3.12, "Voronoi_volume_A3": 15.9, "moment_muB": -0.0}, "top_over_its_two_ends_eV": {"r²SCAN": [0.78, 0.7]}, "top_over_the_lowest_form_eV": {"r²SCAN": 2.35}}, {"hop": 3, "between_forms": ["one that isn't listed", "one that isn't listed"], "atoms_that_move_A": [["Si", 2.07], ["Si", 1.41], ["Si", 1.27], ["Ti", 0.96]], "Si_at_the_top": {"height_A": -2.05, "neighbours_A": {"Si": [2.35, 2.4, 2.56], "Ti": [2.59, 2.66], "B": [2.65]}, "next_atom_beyond_those_A": 2.93, "Voronoi_volume_A3": 15.9, "moment_muB": -0.0}, "top_over_the_lowest_form_eV": {"r²SCAN": 2.37}}, {"hop": 4, "between_forms": ["F", "C"], "atoms_that_move_A": [["B", 2.19], ["Si", 2.16], ["Si", 0.84]], "B_at_the_top": {"height_A": -4.42, "neighbours_A": {"Si": [1.99, 2.01, 2.03, 2.19]}, "next_atom_beyond_those_A": 2.43, "Voronoi_volume_A3": 10.1, "moment_muB": 0.0}, "top_over_its_two_ends_eV": {"r²SCAN": [0.66, 0.86]}, "top_over_the_lowest_form_eV": {"r²SCAN": 2.43}}], "lowest_route_along_[110]": {"hops_in_a_repeat": 36, "repeat_A": {"[110]": 11.87, "the normal to [110]": 4.13}, "highest_hop": 4, "migration_barrier_eV": {"r²SCAN": 2.43, "PBEsol": 2.39, "RPBE": 2.2}}, "lowest_route_along_the_normal_to_[110]": {"hops_in_a_repeat": 36, "repeat_A": {"[110]": 11.87, "the normal to [110]": 4.13}, "highest_hop": 4, "migration_barrier_eV": {"r²SCAN": 2.43, "PBEsol": 2.39, "RPBE": 2.2}}}], "result": {"in the perfect crystal": {"migration_barrier_eV": {"r²SCAN": 0.97, "PBEsol": 0.97, "RPBE": 0.87}}, "along [110]": {"migration_barrier_eV": {"r²SCAN": 2.43, "PBEsol": 2.39, "RPBE": 2.2}}, "along the normal to [110]": {"migration_barrier_eV": {"r²SCAN": 2.43, "PBEsol": 2.39, "RPBE": 2.2}}, "segregation_energy_eV_negative_if_bound": {"r²SCAN": -2.41, "PBEsol": -2.27, "RPBE": -2.16}, "easiest_top_over_the_lowest_state_in_the_perfect_crystal_eV": {"r²SCAN": 0.02, "PBEsol": 0.12, "RPBE": 0.03}, "easiest_direction_less_the_perfect_crystal_eV": {"r²SCAN": 1.47, "PBEsol": 1.42, "RPBE": 1.33}, "agreement": "The methods agree on the sign. In r²SCAN, PBEsol and RPBE the migration barrier is higher along the interface. They span 0.14 eV, or 10% of the largest.", "with_the_segregation_energy_counted": {"about": "That difference plus the segregation energy is the change in the activation energy of the flux that this defect carries, while it's dilute and in equilibrium with the perfect crystal. A strongly bound one soon fills its sites, and then gains less. Another defect may carry more.", "easiest_direction_less_the_perfect_crystal_eV": {"r²SCAN": -0.95, "PBEsol": -0.84, "RPBE": -0.83}, "agreement": "The methods agree on the sign. In r²SCAN, PBEsol and RPBE that flux has a lower activation energy along the interface. They span 0.12 eV, or 13% of the largest."}, "log10_rates": {"about": "The common logarithm of (kT/h) exp(−E/kT), per second, with that migration barrier as E. The prefactor is assumed, and entropies and correlation are left out, so it may be off by a few powers of ten. It's for a defect that is already there.", "at_100_C": {"easiest direction": {"r²SCAN": -19.9, "PBEsol": -19.4, "RPBE": -16.8, "spread": 3.1}, "perfect crystal": {"r²SCAN": -0.2, "PBEsol": -0.2, "RPBE": 1.1, "spread": 1.3}}, "at_400_C": {"easiest direction": {"r²SCAN": -5.0, "PBEsol": -4.7, "RPBE": -3.3, "spread": 1.7}, "perfect crystal": {"r²SCAN": 5.9, "PBEsol": 5.9, "RPBE": 6.6, "spread": 0.7}}}}, "structures": {"of": "B in place of Si, with one Si vacancy, at the interface, relaxed in r²SCAN", "cell_A": [[11.873, 4.1324, 0.0], [2.3153, 12.3972, 0.0], [-0.4881, -0.3071, 22.7451]], "interface_at_z_A": 11.37, "symbols": "Ti Ti Ti Ti Ti Ti Ti N N N N N N N N N N N N N N N N N N N Ti Ti Ti Ti Ti Ti Ti Ti Ti Ti Ti Ti Ti Ti Ti Ti Ti Ti Ti Si Si Si Si Si Si Si Si Si Si Si Si Si Si Ti Ti Ti Ti Ti Ti Ti Ti Ti Ti Ti Ti Ti Ti Ti Ti Ti Ti Ti Ti Ti Ti Ti Ti Ti Ti Ti Ti Ti Ti Ti Ti Ti Ti Ti Ti Ti Ti Ti Ti Ti Ti Ti Ti Ti Ti Ti Ti Ti Ti Ti Ti Ti Ti N N N N N N N N N N N N N N N N N N N Ti Ti Ti Ti Ti Ti Ti Ti Ti Ti Ti Ti Ti Ti Ti Ti Ti Ti Ti N N N N N N N N N N N N N N N N N N N Ti Ti Ti Ti Ti Ti Ti Ti Ti Ti Ti Ti Ti Ti Ti Ti Ti Ti Ti Si Si Si Si Si Si Si Si Si Si Si Si Si Si Si Si Si Si Si Si Si Si Si Si Si Si Si Si Si Si Si Si Si Si Si Si Si Si Si Si Si Si Si Si Si Si Si Si Si Si Si Si Si Si Si Si Si Si Si Si Si Si Si Si Si Si Si Si B", "lowest_form_A": [[10.78, 3.99, 22.34], [1.28, 3.96, 22.32], [6.07, 3.89, 22.26], [3.9, 8.21, 22.34], [8.49, 8.15, 22.32], [6.21, 12.27, 22.3], [10.92, 12.4, 22.26], [5.99, 2.88, 18.67], [3.14, 3.07, 18.7], [6.67, 12.86, 18.7], [7.94, 10.29, 18.73], [1.49, 0.72, 18.71], [5.06, 10.46, 18.77], [6.32, 7.89, 18.76], [10.49, 5.06, 18.76], [2.17, 10.71, 18.74], [3.45, 8.09, 18.72], [4.68, 5.48, 18.72], [11.15, 15.07, 18.68], [12.44, 12.46, 18.71], [1.85, 5.72, 18.75], [9.55, 12.66, 18.68], [10.83, 10.04, 18.68], [12.1, 7.46, 18.77], [9.22, 7.67, 18.74], [7.62, 5.27, 18.7], [6.11, 4.57, 19.76], [3.23, 4.67, 19.95], [4.56, 2.11, 19.88], [8.08, 11.99, 19.93], [1.66, 2.39, 19.91], [5.14, 12.14, 19.87], [6.49, 9.55, 20.03], [10.57, 6.72, 20.02], [0.03, -0.02, 19.91], [3.5, 9.74, 19.92], [4.81, 7.1, 19.93], [8.97, 4.28, 19.94], [12.47, 14.15, 19.89], [1.94, 7.45, 19.95], [9.67, 14.33, 19.91], [10.93, 11.7, 19.77], [12.23, 9.16, 19.92], [9.32, 9.36, 19.87], [7.72, 6.92, 19.89], [1.66, 9.38, 22.08], [3.86, 11.01, 22.12], [1.2, 1.2, 22.13], [3.49, 2.71, 22.09], [8.49, 13.6, 22.07], [10.8, 15.09, 22.11], [3.76, 5.58, 22.23], [6.18, 6.66, 22.09], [8.52, 5.52, 22.1], [10.83, 6.71, 22.5], [6.18, 9.6, 22.48], [8.54, 10.79, 22.1], [10.83, 9.56, 22.09], [1.32, 6.6, 22.24], [12.55, 14.62, 1.51], [0.7, 2.22, 1.72], [5.42, 2.24, 1.53], [3.04, 6.36, 1.7], [7.8, 6.38, 1.61], [5.39, 10.51, 1.7], [10.18, 10.49, 1.61], [3.07, 10.5, 3.78], [3.08, 2.22, 3.76], [10.15, 14.64, 3.7], [5.42, 6.34, 3.82], [10.18, 6.35, 3.81], [7.82, 10.5, 3.81], [12.58, 10.51, 3.75], [1.84, 8.42, 5.96], [4.21, 12.5, 5.83], [9.02, 12.51, 5.92], [4.27, 4.27, 5.95], [9.04, 4.34, 5.79], [6.63, 8.43, 5.99], [11.39, 8.47, 6.05], [4.25, 8.41, 8.12], [6.59, 12.55, 8.08], [11.35, 12.57, 7.95], [6.66, 4.28, 8.12], [11.32, 4.26, 8.08], [9.06, 8.47, 8.09], [1.95, 4.16, 8.05], [2.49, 5.97, 10.12], [5.23, 10.48, 10.15], [11.1, 10.22, 9.54], [5.68, 2.18, 10.09], [11.71, 14.76, 9.98], [8.15, 6.29, 10.07], [1.16, 1.14, 10.1], [12.61, 14.12, 12.49], [9.69, 14.36, 12.44], [10.96, 11.74, 12.52], [12.19, 9.15, 12.52], [8.04, 11.99, 12.39], [9.34, 9.35, 12.55], [10.59, 6.68, 12.44], [5.14, 12.16, 12.63], [6.43, 9.55, 12.52], [7.67, 7.0, 12.58], [8.97, 4.35, 12.53], [3.57, 9.82, 12.6], [4.79, 7.14, 12.51], [6.11, 4.54, 12.64], [1.98, 7.4, 12.52], [3.24, 4.77, 12.53], [4.44, 2.16, 12.53], [1.62, 2.42, 12.54], [-0.03, 0.02, 12.6], [11.07, 13.4, 13.68], [8.17, 13.61, 13.68], [9.43, 11.03, 13.65], [10.71, 8.38, 13.7], [6.57, 11.23, 13.69], [7.83, 8.63, 13.73], [9.09, 6.03, 13.71], [3.66, 11.46, 13.77], [4.95, 8.82, 13.74], [6.2, 6.24, 13.72], [7.5, 3.59, 13.74], [2.08, 9.05, 13.73], [3.32, 6.44, 13.74], [4.58, 3.82, 13.74], [12.34, 10.8, 13.7], [1.71, 4.07, 13.72], [2.98, 1.45, 13.74], [0.1, 1.67, 13.73], [12.68, 15.79, 13.72], [11.18, 15.06, 14.93], [5.98, 2.88, 14.93], [9.56, 12.66, 14.89], [10.82, 10.07, 14.92], [6.68, 12.88, 14.94], [7.95, 10.29, 14.92], [9.22, 7.68, 14.94], [1.48, 0.72, 14.97], [5.06, 10.5, 14.97], [6.33, 7.89, 14.97], [7.59, 5.29, 14.95], [2.19, 10.72, 14.97], [3.45, 8.1, 14.96], [4.72, 5.5, 14.95], [12.45, 12.45, 14.93], [1.82, 5.71, 14.94], [3.1, 3.1, 14.96], [12.07, 7.46, 14.94], [10.47, 5.07, 14.95], [9.68, 14.33, 16.19], [4.48, 2.15, 16.2], [8.06, 11.94, 16.2], [9.32, 9.33, 16.21], [5.18, 12.16, 16.23], [6.45, 9.55, 16.23], [7.72, 6.95, 16.23], [-0.02, -0.0, 16.24], [3.57, 9.77, 16.24], [4.83, 7.17, 16.23], [6.1, 4.55, 16.2], [12.56, 14.12, 16.22], [1.95, 7.38, 16.22], [3.21, 4.77, 16.22], [10.94, 11.73, 16.19], [12.21, 9.12, 16.22], [1.59, 2.39, 16.23], [10.6, 6.73, 16.23], [8.99, 4.34, 16.21], [7.49, 3.61, 17.46], [4.59, 3.83, 17.47], [8.19, 13.61, 17.47], [9.44, 10.99, 17.46], [2.98, 1.43, 17.49], [6.56, 11.21, 17.51], [7.82, 8.6, 17.52], [0.11, 1.66, 17.53], [3.68, 11.44, 17.5], [4.95, 8.83, 17.54], [6.21, 6.22, 17.48], [12.68, 15.79, 17.51], [2.05, 9.05, 17.5], [3.34, 6.43, 17.51], [11.06, 13.4, 17.46], [12.33, 10.78, 17.48], [1.72, 4.05, 17.52], [10.72, 8.39, 17.5], [9.1, 6.0, 17.51], [3.03, 9.08, 1.64], [3.06, 11.87, 1.61], [5.35, 13.26, 1.59], [3.08, 3.65, 1.63], [10.11, 13.23, 1.57], [7.86, 3.64, 1.57], [5.36, 4.99, 1.61], [5.48, 7.75, 1.72], [10.13, 5.02, 1.66], [10.18, 7.77, 1.72], [7.79, 9.1, 1.72], [7.84, 11.85, 1.65], [12.49, 9.1, 1.68], [12.61, 11.89, 1.59], [3.1, 7.76, 3.83], [5.4, 9.09, 3.83], [5.49, 11.91, 3.77], [7.76, 13.24, 3.76], [10.22, 11.9, 3.74], [12.54, 13.24, 3.7], [5.48, 3.61, 3.74], [7.74, 4.96, 3.73], [10.26, 3.59, 3.71], [0.66, 0.81, 3.78], [7.82, 7.74, 3.81], [10.18, 9.12, 3.83], [0.69, 3.64, 3.82], [3.05, 4.95, 3.8], [4.2, 7.02, 5.97], [4.27, 9.8, 5.95], [6.54, 11.16, 5.93], [4.33, 1.53, 5.9], [11.45, 11.22, 5.81], [11.37, 13.91, 5.77], [6.63, 2.91, 5.88], [6.7, 5.69, 5.94], [13.67, 15.29, 5.91], [11.44, 5.67, 5.92], [8.99, 7.07, 5.92], [8.96, 9.74, 5.87], [1.86, 2.89, 5.87], [1.9, 5.62, 5.9], [4.26, 5.7, 8.14], [6.57, 6.98, 8.12], [6.71, 9.9, 8.13], [1.6, 6.84, 7.97], [9.05, 13.94, 7.97], [11.31, 15.29, 7.71], [1.76, 9.84, 8.15], [4.13, 11.22, 8.05], [9.09, 5.71, 7.92], [11.52, 6.96, 8.22], [2.02, 1.51, 7.82], [4.27, 2.86, 8.1], [5.02, 5.01, 10.4], [5.9, 7.87, 10.35], [7.88, 9.3, 10.34], [8.91, 11.34, 8.4], [12.66, 7.93, 10.38], [12.49, 12.29, 10.42], [9.92, 12.63, 10.3], [7.38, 3.95, 10.54], [3.44, 8.38, 10.53], [2.48, 11.02, 10.41], [10.47, 4.86, 10.46], [10.04, 8.03, 10.37], [6.17, 12.91, 10.54], [3.16, 3.22, 10.37], [10.31, 10.4, 7.27]], "top_of_the_easiest_route_A": [[10.78, 3.99, 22.34], [1.28, 3.96, 22.32], [6.07, 3.89, 22.26], [3.9, 8.21, 22.34], [8.49, 8.15, 22.32], [6.21, 12.27, 22.3], [10.92, 12.4, 22.26], [5.99, 2.88, 18.67], [3.14, 3.07, 18.7], [6.67, 12.86, 18.7], [7.94, 10.29, 18.73], [1.49, 0.72, 18.71], [5.06, 10.46, 18.77], [6.32, 7.89, 18.76], [10.49, 5.06, 18.76], [2.17, 10.71, 18.74], [3.45, 8.09, 18.72], [4.68, 5.48, 18.72], [11.15, 15.07, 18.68], [12.44, 12.46, 18.71], [1.85, 5.72, 18.75], [9.55, 12.66, 18.68], [10.83, 10.04, 18.68], [12.1, 7.46, 18.77], [9.22, 7.67, 18.74], [7.62, 5.27, 18.7], [6.11, 4.57, 19.76], [3.23, 4.67, 19.95], [4.56, 2.11, 19.88], [8.08, 11.99, 19.93], [1.66, 2.39, 19.91], [5.14, 12.14, 19.87], [6.49, 9.55, 20.03], [10.57, 6.72, 20.02], [0.03, -0.02, 19.91], [3.5, 9.74, 19.92], [4.81, 7.1, 19.93], [8.97, 4.28, 19.94], [12.47, 14.15, 19.89], [1.94, 7.45, 19.95], [9.67, 14.33, 19.91], [10.93, 11.7, 19.77], [12.23, 9.16, 19.92], [9.32, 9.36, 19.87], [7.72, 6.92, 19.89], [1.66, 9.38, 22.08], [3.86, 11.01, 22.12], [1.2, 1.2, 22.13], [3.49, 2.71, 22.09], [8.49, 13.6, 22.07], [10.8, 15.09, 22.11], [3.76, 5.58, 22.23], [6.18, 6.66, 22.09], [8.52, 5.52, 22.1], [10.83, 6.71, 22.5], [6.18, 9.6, 22.48], [8.54, 10.79, 22.1], [10.83, 9.56, 22.09], [1.32, 6.6, 22.24], [12.58, 14.68, 1.52], [0.74, 2.26, 1.71], [5.45, 2.29, 1.54], [3.08, 6.41, 1.68], [7.83, 6.42, 1.62], [5.42, 10.58, 1.7], [10.21, 10.56, 1.6], [3.08, 10.56, 3.73], [3.12, 2.29, 3.79], [10.18, 14.7, 3.76], [5.49, 6.4, 3.78], [10.23, 6.43, 3.82], [7.84, 10.58, 3.83], [12.61, 10.58, 3.75], [1.94, 8.6, 5.87], [4.23, 12.58, 6.02], [9.05, 12.66, 5.93], [4.32, 4.42, 5.95], [9.07, 4.39, 5.93], [6.71, 8.53, 5.95], [11.44, 8.53, 5.83], [4.41, 8.67, 7.94], [6.77, 12.72, 8.09], [11.44, 12.63, 8.08], [6.71, 4.38, 8.14], [11.47, 4.47, 8.11], [9.12, 8.54, 8.13], [1.89, 4.41, 8.08], [3.21, 7.24, 10.02], [5.6, 10.7, 10.18], [10.61, 10.32, 10.14], [5.66, 2.55, 10.12], [12.99, 15.03, 10.14], [7.6, 6.02, 10.16], [0.45, 2.88, 10.12], [12.55, 14.06, 12.6], [9.66, 14.34, 12.48], [10.9, 11.72, 12.56], [12.15, 9.06, 12.6], [8.04, 11.93, 12.35], [9.32, 9.33, 12.62], [10.57, 6.69, 12.56], [5.16, 12.13, 12.59], [6.46, 9.53, 12.53], [7.74, 6.98, 12.58], [9.01, 4.32, 12.52], [3.57, 9.74, 12.45], [4.85, 7.08, 12.47], [6.17, 4.51, 12.51], [1.9, 7.3, 12.5], [3.23, 4.78, 12.49], [4.45, 2.15, 12.56], [1.61, 2.35, 12.53], [-0.06, -0.0, 12.54], [11.03, 13.38, 13.72], [8.17, 13.59, 13.68], [9.4, 11.01, 13.71], [10.68, 8.35, 13.77], [6.57, 11.2, 13.7], [7.82, 8.61, 13.76], [9.09, 5.99, 13.74], [3.64, 11.39, 13.69], [4.93, 8.79, 13.67], [6.22, 6.2, 13.71], [7.5, 3.59, 13.72], [2.08, 9.01, 13.68], [3.33, 6.42, 13.71], [4.6, 3.83, 13.69], [12.31, 10.76, 13.72], [1.72, 4.02, 13.71], [2.97, 1.41, 13.74], [0.1, 1.64, 13.74], [12.67, 15.76, 13.74], [11.17, 15.05, 14.94], [5.98, 2.88, 14.91], [9.55, 12.66, 14.92], [10.82, 10.05, 14.96], [6.68, 12.86, 14.93], [7.93, 10.27, 14.95], [9.21, 7.67, 14.99], [1.48, 0.68, 14.95], [5.04, 10.46, 14.93], [6.31, 7.88, 14.96], [7.59, 5.26, 14.94], [2.19, 10.7, 14.94], [3.44, 8.08, 14.91], [4.72, 5.48, 14.92], [12.44, 12.43, 14.94], [1.82, 5.69, 14.95], [3.09, 3.09, 14.95], [12.09, 7.43, 14.97], [10.47, 5.04, 14.96], [9.67, 14.32, 16.2], [4.48, 2.14, 16.2], [8.05, 11.94, 16.21], [9.32, 9.32, 16.24], [5.18, 12.14, 16.22], [6.44, 9.54, 16.23], [7.71, 6.93, 16.23], [-0.02, -0.03, 16.23], [3.56, 9.75, 16.22], [4.82, 7.15, 16.21], [6.09, 4.54, 16.2], [12.56, 14.11, 16.21], [1.95, 7.37, 16.21], [3.21, 4.76, 16.21], [10.93, 11.72, 16.21], [12.21, 9.1, 16.23], [1.6, 2.36, 16.23], [10.6, 6.71, 16.24], [8.98, 4.33, 16.22], [7.49, 3.61, 17.46], [4.59, 3.82, 17.47], [8.18, 13.6, 17.47], [9.43, 10.98, 17.47], [2.98, 1.42, 17.49], [6.56, 11.2, 17.51], [7.81, 8.6, 17.53], [0.11, 1.65, 17.53], [3.68, 11.43, 17.5], [4.95, 8.83, 17.53], [6.2, 6.22, 17.48], [12.68, 15.78, 17.51], [2.06, 9.04, 17.49], [3.34, 6.42, 17.5], [11.06, 13.39, 17.47], [12.33, 10.78, 17.48], [1.72, 4.04, 17.52], [10.72, 8.38, 17.52], [9.1, 5.99, 17.52], [3.07, 9.14, 1.63], [3.09, 11.93, 1.61], [5.37, 13.31, 1.61], [3.1, 3.69, 1.62], [10.13, 13.3, 1.59], [7.88, 3.69, 1.59], [5.39, 5.02, 1.61], [5.52, 7.76, 1.65], [10.15, 5.1, 1.66], [10.2, 7.83, 1.72], [7.84, 9.17, 1.72], [7.86, 11.92, 1.67], [12.53, 9.16, 1.67], [12.64, 11.95, 1.59], [3.14, 7.82, 3.78], [5.51, 9.1, 3.72], [5.48, 11.99, 3.82], [7.77, 13.32, 3.77], [10.25, 11.99, 3.75], [12.54, 13.33, 3.72], [5.54, 3.68, 3.76], [7.8, 5.02, 3.78], [10.24, 3.71, 3.69], [0.72, 0.86, 3.83], [7.9, 7.8, 3.82], [10.18, 9.21, 3.78], [0.79, 3.69, 3.78], [3.11, 5.01, 3.77], [4.28, 7.16, 5.88], [4.57, 9.92, 5.74], [6.63, 11.32, 5.98], [4.38, 1.68, 5.93], [11.4, 11.29, 5.86], [11.45, 14.03, 5.91], [6.66, 3.0, 5.94], [6.75, 5.78, 5.94], [13.56, 15.47, 5.81], [11.49, 5.77, 5.9], [9.03, 7.12, 5.97], [9.11, 9.92, 5.95], [1.9, 2.97, 5.94], [1.98, 5.74, 5.84], [4.36, 5.91, 8.07], [6.69, 7.16, 8.1], [6.84, 10.01, 8.1], [9.14, 11.24, 8.12], [11.48, 9.93, 7.88], [1.89, 7.01, 7.88], [9.19, 14.02, 8.09], [11.47, 15.36, 8.09], [3.57, 10.94, 8.86], [9.1, 5.79, 8.13], [11.35, 7.14, 7.89], [1.96, 1.68, 8.15], [4.27, 3.06, 8.1], [4.93, 5.31, 10.4], [5.76, 8.09, 10.29], [8.01, 9.78, 10.38], [6.32, 13.06, 10.54], [13.37, 9.5, 10.49], [12.46, 12.43, 10.51], [9.82, 12.87, 10.28], [8.11, 3.41, 10.31], [1.96, 9.27, 8.41], [10.25, 5.21, 10.37], [9.58, 7.8, 10.52], [3.7, 12.74, 10.43], [3.04, 3.23, 10.36], [3.07, 10.47, 6.95]]}, "notes_on_the_results": {"doubts": ["For B in place of Si, with one Si vacancy, at the interface: its route along [110] passes a form with an atom on another element's site, and such routes weren't sought systematically.", "For B in place of Si, with one Si vacancy, at the interface: its route along the normal to [110] passes a form with an atom on another element's site, and such routes weren't sought systematically.", "For B in place of Si, with one Si vacancy, at the interface: in r²SCAN and RPBE, the cell without the defect is magnetic, which may be an artefact.", "For B in place of Si, with one Si vacancy, at the interface: the final single point at its lowest form is magnetic, which lowers it by 0.15 eV in r²SCAN, and it wasn't relaxed in that state.", "For B in place of Si, with one Si vacancy, at the interface: the final single point at its highest point along [110] is magnetic, which lowers it by 0.14 eV in r²SCAN, and it wasn't relaxed in that state.", "For B in place of Si, with one Si vacancy, at the interface: the final single point at its highest point along the normal to [110] is magnetic, which lowers it by 0.14 eV in r²SCAN, and it wasn't relaxed in that state.", "At the interface a lone Si vacancy's lowest form has antisites in r²SCAN. Those weren't sought systematically beside the guest, so the pair may be only metastable, and its values don't compare with that vacancy's."]}, "run_times": ["search for forms and paths on the learned potential PET-MAD (258 atoms): 18,999 s on 16 vCPUs (AMD EPYC).", "r²SCAN relaxations of forms, paths and saddles in the DFT code, 33 runs (258 atoms): 17 to 396 s each on one H100.", "force constants on the learned potential PET-MAD, from which DFT's optimiser starts, 27 runs (258 atoms): 77 to 527 s each on 8 vCPUs (AMD EPYC, AMD EPYC 9755, Intel Xeon).", "search for forms and paths on the learned potential PET-MAD, 25 runs (95 to 258 atoms): 2 to 3,003 s each on 8 vCPUs (AMD EPYC, AMD EPYC 9755, Intel Xeon).", "r²SCAN single point, with a search for lower electronic states, in the DFT code, 10 runs (258 atoms): 143 to 271 s each on one H100.", "PBEsol stresses of the perfect crystal, for its lattice, in the DFT code (6 atoms): 76 s on 16 vCPUs (AMD EPYC).", "PBEsol single point, with a search for lower electronic states, in the DFT code, 3 runs (258 atoms): 134 to 160 s each on one H100.", "RPBE stresses of the perfect crystal, for its lattice, in the DFT code (6 atoms): 59 s on 16 vCPUs (AMD EPYC).", "RPBE single point, with a search for lower electronic states, in the DFT code, 3 runs (258 atoms): 91 to 129 s each on one H100.", "r²SCAN single point, with a search for lower electronic states, in the DFT code (259 atoms): 137 s on one H200.", "PBEsol single point, with a search for lower electronic states, in the DFT code (259 atoms): 158 s on one H200.", "RPBE single point, with a search for lower electronic states, in the DFT code (259 atoms): 99 s on one H200.", "r²SCAN relaxations of forms, paths and saddles in the DFT code, 18 runs (95 atoms): 193 to 761 s each on 8 vCPUs (AMD EPYC 9755).", "r²SCAN single point, with a search for lower electronic states, in the DFT code, 7 runs (95 to 96 atoms): 461 to 681 s each on 8 vCPUs (AMD EPYC, AMD EPYC 9755).", "PBEsol single point, with a search for lower electronic states, in the DFT code, 3 runs (95 to 96 atoms): 241 to 344 s each on 8 vCPUs (AMD EPYC, AMD EPYC 9755).", "RPBE single point, with a search for lower electronic states, in the DFT code, 3 runs (95 to 96 atoms): 206 to 262 s each on 8 vCPUs (AMD EPYC, AMD EPYC 9755)."]}